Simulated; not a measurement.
{"material": "Ti₅Sn₃ on H-terminated diamond(111)", "family": "contacts to diamond", "design": {"semiconductor": "diamond", "face": "(111)", "contact": "Ti5Sn3", "termination": "H"}, "name": "Ti₅Sn₃ on H-terminated diamond(111)", "semiconductor": "diamond", "semiconductor_face": "(111)", "contact": "Ti5Sn3", "contact_structure": "relaxed from COD 1541129", "contact_space_group": "P6_3/mcm", "spin": "none, so any magnetic order is left out", "terminating_element": "H", "segregated_element": null, "method": "Periodic cells of alternating semiconductor and contact, each with two interfaces and its own orientation of the contact, which takes the strain. The learned potential PET-MAD chose each cell's endings and arrangement. Our DFT code then relaxed all but the semiconductor's middle in r²SCAN (PAW, 480 eV). A barrier joins r²SCAN's Fermi level to the bulk's HSE06 band edges through the electrostatic potential in that middle, with spin–orbit coupling in the valence edge. It and the interface energy are means of the cell's two interfaces. The interface energy is against the bulk semiconductor and the strained contact, whose strain energy is the learned potential's, at the chemical potentials given, which are in the middle of any range that is left free, and against the pure element for any added atoms. That with no reservoir has each cell at the potentials that favour it least, of those that the two crystals allow. A relaxation has settled once its forces are under 0.12 eV/Å and the next step promises under 0.03 eV, or once they are under 0.35 eV/Å and two steps have gained under 0.03 eV.", "check_against_measurements": {"summary": "This method failed its comparison with measurements on such contacts. Against published hole barriers of 38 contacts on bare or terminated diamond, it was 0.62 eV off (root mean square), and 0.31 eV too high on average. The difference between two contacts or terminations was 0.66 eV off, which ties with the 0.67 eV of predicting none. Compounds and interface energies are unchecked. That comparison came before terminated faces were made to keep their order, and a rerun of most of those cases was no better. The calculated gap is 5.30 eV, against a measured 5.47 (as quoted by Baumann and Nemanich, Journal of Applied Physics 83, 2072, 1998). So these values are this method's, and aren't known to be a real contact's.", "properties": {}}, "notes": ["with one cell, the barrier is that of the arrangement found, and another search could give a different one", "the interface energy includes the added atoms' binding, against their own gas or crystal, so it can be negative", "every interface is clean and at 0 K; the search lets the outer 3 to 4 Å of each crystal mix, which for a reactive metal can take up most or all of the contact, as that may be only 11 Å thick", "the search is short and can miss the lowest arrangement, and the barriers have no image lowering or band bending", "the k-mesh is shifted to leave out the zone's centre, so states at a band's very edge aren't sampled; a negative barrier means that the Fermi level lies in the band, and its size is rough", "VASP supplied the band edges' small steps from the k-mesh to the true extrema, and the spin–orbit shift", "each face has one terminating atom for each of its outer atoms, and the search favoured arrangements that keep that layer on it under the contact"], "caution": "Some of these results are doubtful; see the notes after them.", "electron_barrier_eV": 4.77, "hole_barrier_eV": 0.53, "hse06_band_gap_eV": 5.3, "interface_energy_J_per_m2": -0.03, "interface_energy_with_no_reservoir_J_per_m2": 0.09, "values_are": "means over the cells", "cells_without_a_result": 0, "barrier_standard_error_eV": 0.14, "barrier_standard_error_is": "from the 0.14 eV by which such a contact's cells usually scatter", "chemical_potentials_against_the_elements_eV": {"C": 0.0, "Ti": -0.36, "Sn": -0.59}, "cells": [{"contact_face": "(0001)", "contact_strains_percent": [-6.0, -6.0], "area_angstrom2": 49.4, "formula": "C198H18Sn18Ti28", "electron_barrier_eV": 4.77, "hole_barrier_eV": 0.53, "interface_energy_J_per_m2": -0.03, "k_mesh": [4, 4, 1], "largest_force_eV_per_angstrom": 0.347, "relaxation_settled": true, "thickest_mixed_layer_angstrom": 0.0, "contact_atoms": 46, "contact_atoms_over_3.6_angstrom_from_the_semiconductors": 46, "structure_from_the_learned_potential": {"lattice_angstrom": [[7.553, 0.0, 0.0], [-3.777, 6.541, 0.0], [-1.815, -0.518, 44.348]], "species": ["Ti", "Ti", "Sn", "Sn", "Sn", "Ti", "Ti", "Ti", "Ti", "Ti", "Ti", "Sn", "Sn", "Sn", "H", "H", "H", "H", "H", "H", "H", "H", "H", "C", "C", "C", "C", "C", "C", "C", "C", "C", "C", "C", "C", "C", "C", "C", "C", "C", "C", "C", "C", "C", "C", "C", "C", "C", "C", "C", "C", "C", "C", "C", "C", "C", "C", "C", "C", "C", "C", "C", "C", "C", "C", "C", "C", "C", "C", "C", "C", "C", "C", "C", "C", "C", "C", "C", "C", "C", "C", "C", "C", "C", "C", "C", "C", "C", "C", "C", "C", "C", "C", "C", "C", "C", "C", "C", "C", "C", "C", "C", "C", "C", "C", "C", "C", "C", "C", "C", "C", "C", "C", "C", "C", "C", "C", "C", "C", "C", "C", "C", "C", "C", "C", "C", "C", "C", "C", "C", "C", "C", "C", "C", "C", "C", "C", "C", "C", "C", "C", "C", "C", "C", "C", "C", "C", "C", "C", "C", "C", "C", "C", "C", "C", "C", "C", "C", "C", "C", "C", "C", "C", "C", "C", "C", "C", "C", "C", "C", "C", "C", "C", "C", "C", "C", "C", "C", "C", "C", "C", "C", "C", "C", "C", "C", "C", "C", "C", "C", "C", "C", "C", "C", "C", "C", "C", "C", "C", "C", "C", "C", "C", "C", "C", "C", "C", "C", "C", "C", "C", "C", "C", "C", "C", "C", "C", "C", "C", "C", "C", "H", "H", "H", "H", "H", "H", "H", "H", "H", "Sn", "Sn", "Sn", "Ti", "Ti", "Ti", "Ti", "Ti", "Ti", "Sn", "Sn", "Sn", "Ti", "Ti", "Ti", "Ti", "Ti", "Sn", "Sn", "Ti", "Sn", "Ti", "Ti", "Ti", "Ti", "Sn", "Sn", "Ti", "Sn", "Ti", "Ti", "Ti"], "cartesian_positions_angstrom": [[3.954, 3.88, -17.835], [0.175, 0.353, -18.01], [-1.394, 5.41, -17.932], [5.34, 1.515, -17.923], [1.54, 2.725, -17.792], [1.369, 5.39, -17.686], [3.112, 1.0, -16.309], [-0.74, 3.253, -16.306], [-2.915, 5.392, -15.563], [5.961, 0.325, -15.435], [2.164, 3.882, -15.317], [0.803, 1.46, -14.803], [4.59, 2.774, -14.755], [-0.035, 5.397, -14.725], [2.508, 4.363, -11.609], [3.771, 2.188, -11.607], [-1.261, 6.547, -11.609], [-1.254, 2.182, -11.608], [-2.519, 4.368, -11.607], [3.778, 6.55, -11.608], [0.005, 4.364, -11.607], [1.254, 6.54, -11.606], [1.251, 2.183, -11.606], [2.517, 4.363, -10.508], [-0.003, 4.365, -10.507], [3.775, 2.184, -10.507], [-1.264, 2.184, -10.507], [-0.003, 0.004, -10.508], [2.514, 0.006, -10.508], [-2.519, 4.366, -10.506], [1.257, 6.545, -10.506], [1.255, 2.184, -10.506], [2.515, 2.909, -10.022], [-0.005, 2.911, -10.02], [1.258, 5.09, -10.022], [5.032, 2.912, -10.018], [-1.261, 5.094, -10.018], [6.292, 0.73, -10.019], [1.255, 0.729, -10.019], [3.775, 5.092, -10.02], [3.775, 0.73, -10.019], [2.511, 2.907, -8.479], [-1.266, 5.094, -8.478], [5.032, 2.911, -8.478], [3.773, 5.091, -8.479], [1.258, 5.088, -8.478], [-0.007, 2.91, -8.475], [6.291, 0.73, -8.477], [3.772, 0.726, -8.476], [1.253, 0.731, -8.477], [2.514, 5.818, -7.963], [2.514, 1.453, -7.961], [-0.004, 5.812, -7.963], [1.253, 3.636, -7.965], [-2.523, 5.819, -7.965], [-1.265, 3.641, -7.965], [3.77, 3.637, -7.965], [-0.006, 1.457, -7.965], [5.032, 1.456, -7.962], [2.518, 5.818, -6.419], [2.52, 1.454, -6.418], [-0.001, 5.814, -6.419], [1.257, 3.637, -6.422], [-2.52, 5.817, -6.42], [3.774, 3.639, -6.42], [0.0, 1.459, -6.42], [-1.259, 3.64, -6.422], [5.031, 1.458, -6.418], [1.263, 2.185, -5.908], [3.773, 2.187, -5.904], [6.291, 2.187, -5.908], [2.514, 4.364, -5.908], [3.775, 6.546, -5.905], [5.035, 4.362, -5.906], [1.256, 6.544, -5.906], [-1.259, 6.542, -5.907], [-0.0, 4.361, -5.91], [3.77, 2.183, -4.371], [1.253, 2.179, -4.366], [-0.001, -0.0, -4.368], [-1.262, 2.189, -4.368], [2.513, 4.359, -4.368], [-2.523, 4.365, -4.366], [1.26, 6.547, -4.364], [2.519, 0.003, -4.368], [-0.003, 4.363, -4.374], [5.027, 2.909, -3.86], [3.77, 5.09, -3.855], [6.298, 0.734, -3.858], [-0.004, 2.913, -3.855], [-1.261, 5.089, -3.856], [1.256, 0.723, -3.855], [2.515, 2.905, -3.856], [1.254, 5.09, -3.857], [3.776, 0.734, -3.856], [5.036, 2.907, -2.313], [3.777, 5.088, -2.313], [6.294, 0.727, -2.313], [0.0, 2.907, -2.313], [-1.259, 5.088, -2.313], [1.259, 0.727, -2.313], [2.518, 2.907, -2.313], [1.259, 5.088, -2.313], [3.777, 0.727, -2.313], [-1.259, 3.634, -1.799], [-2.518, 5.814, -1.799], [0.0, 1.454, -1.799], [1.259, 3.634, -1.799], [0.0, 5.814, -1.799], [2.518, 1.454, -1.799], [3.777, 3.634, -1.799], [2.518, 5.814, -1.799], [5.036, 1.454, -1.799], [-1.259, 3.634, -0.257], [-2.518, 5.814, -0.257], [0.0, 1.454, -0.257], [1.259, 3.634, -0.257], [0.0, 5.814, -0.257], [2.518, 1.454, -0.257], [3.777, 3.634, -0.257], [2.518, 5.814, -0.257], [5.036, 1.454, -0.257], [0.0, 4.361, 0.257], [-1.259, 6.541, 0.257], [1.259, 2.18, 0.257], [2.518, 4.361, 0.257], [1.259, 6.541, 0.257], [3.777, 2.18, 0.257], [5.036, 4.361, 0.257], [0.0, 0.0, 0.257], [-1.259, 2.18, 0.257], [0.0, 4.361, 1.799], [-1.259, 6.541, 1.799], [1.259, 2.18, 1.799], [2.518, 4.361, 1.799], [1.259, 6.541, 1.799], [3.777, 2.18, 1.799], [5.036, 4.361, 1.799], [0.0, 0.0, 1.799], [-1.259, 2.18, 1.799], [1.259, 5.088, 2.313], [3.777, 0.727, 2.313], [2.518, 2.907, 2.313], [3.777, 5.088, 2.313], [6.294, 0.727, 2.313], [5.036, 2.907, 2.313], [-1.259, 5.088, 2.313], [1.259, 0.727, 2.313], [0.0, 2.907, 2.313], [1.256, 5.093, 3.859], [3.77, 0.727, 3.858], [2.516, 2.91, 3.856], [3.777, 5.091, 3.859], [6.295, 0.728, 3.854], [5.034, 2.903, 3.855], [-1.262, 5.093, 3.857], [1.26, 0.732, 3.853], [-0.001, 2.913, 3.858], [0.0, 1.456, 4.37], [-2.519, 5.822, 4.372], [-0.004, 5.816, 4.373], [2.515, 1.459, 4.371], [5.034, 1.45, 4.369], [-1.264, 3.636, 4.371], [1.26, 3.637, 4.37], [2.517, 5.817, 4.371], [3.777, 3.633, 4.37], [-2.52, 5.813, 5.911], [5.03, 1.465, 5.909], [-1.257, 3.64, 5.911], [-0.001, 1.457, 5.913], [-0.001, 5.824, 5.91], [2.514, 1.46, 5.912], [3.771, 3.644, 5.911], [2.517, 5.828, 5.91], [1.259, 3.642, 5.91], [2.513, 0.004, 6.422], [3.772, 2.19, 6.42], [5.033, 0.011, 6.422], [-2.518, 4.362, 6.423], [2.514, 4.375, 6.425], [0.0, 4.371, 6.423], [0.004, 0.002, 6.427], [1.257, 2.188, 6.426], [6.292, 2.186, 6.421], [2.514, 0.012, 7.966], [-2.521, 4.372, 7.965], [3.768, 2.194, 7.963], [5.03, 0.009, 7.968], [-0.006, 4.373, 7.968], [2.514, 4.373, 7.968], [3.777, 6.55, 7.969], [1.253, 2.194, 7.968], [-1.265, 2.188, 7.965], [3.774, 0.741, 8.482], [5.03, 2.917, 8.478], [-0.009, 2.917, 8.482], [1.256, 0.74, 8.48], [3.774, 5.095, 8.483], [2.512, 2.919, 8.478], [-1.264, 5.099, 8.484], [6.293, 0.734, 8.479], [1.256, 5.096, 8.481], [0.001, 2.922, 10.023], [3.774, 0.741, 10.023], [1.254, 0.737, 10.021], [2.512, 2.922, 10.019], [-1.262, 5.097, 10.024], [5.034, 2.916, 10.021], [3.775, 5.096, 10.022], [6.295, 0.736, 10.019], [1.256, 5.106, 10.021], [3.774, 3.641, 10.504], [2.515, 1.467, 10.501], [-1.261, 3.643, 10.509], [-0.004, 5.828, 10.508], [1.257, 3.653, 10.506], [5.036, 1.462, 10.507], [-2.521, 5.823, 10.508], [-0.004, 1.468, 10.505], [2.519, 5.824, 10.507], [2.522, 1.47, 11.601], [3.776, 3.636, 11.605], [-1.262, 3.64, 11.61], [-0.002, 5.84, 11.61], [5.032, 1.46, 11.608], [1.256, 3.65, 11.606], [-2.52, 5.822, 11.609], [-0.002, 1.475, 11.606], [2.524, 5.83, 11.609], [3.498, 1.334, 14.708], [4.285, 5.147, 14.796], [-0.211, 2.557, 14.817], [-0.478, 5.212, 15.354], [5.906, 0.175, 15.322], [2.031, 3.858, 15.65], [1.353, 0.808, 16.315], [5.0, 2.953, 16.319], [4.23, 0.074, 17.64], [-1.767, 5.122, 17.859], [6.628, 1.264, 17.801], [2.831, 2.467, 17.981], [3.047, 5.141, 17.943], [0.439, 3.642, 18.037], [5.148, 2.909, 19.328], [1.242, 0.711, 19.33], [-0.461, 5.043, 20.715], [3.58, 1.114, 20.667], [-0.193, 2.431, 20.848], [5.978, 0.041, 20.584], [4.325, 5.039, 20.765], [2.2, 3.504, 20.925], [1.373, 0.634, 22.178], [5.032, 2.819, 22.179], [4.207, -0.058, 23.442], [-1.695, 4.957, 23.614], [6.594, 1.026, 23.508], [0.427, 3.414, 23.803], [2.821, 2.342, 23.662], [3.102, 4.954, 23.569], [5.123, 2.721, 25.023], [1.244, 0.59, 25.024]]}, "structure_relaxed_in_r2scan": {"lattice_angstrom": [[7.553, 0.0, 0.0], [-3.777, 6.541, 0.0], [-1.812, -0.676, 44.282]], "species": ["Ti", "Ti", "Sn", "Sn", "Sn", "Ti", "Ti", "Ti", "Ti", "Ti", "Ti", "Sn", "Sn", "Sn", "H", "H", "H", "H", "H", "H", "H", "H", "H", "C", "C", "C", "C", "C", "C", "C", "C", "C", "C", "C", "C", "C", "C", "C", "C", "C", "C", "C", "C", "C", "C", "C", "C", "C", "C", "C", "C", "C", "C", "C", "C", "C", "C", "C", "C", "C", "C", "C", "C", "C", "C", "C", "C", "C", "C", "C", "C", "C", "C", "C", "C", "C", "C", "C", "C", "C", "C", "C", "C", "C", "C", "C", "C", "C", "C", "C", "C", "C", "C", "C", "C", "C", "C", "C", "C", "C", "C", "C", "C", "C", "C", "C", "C", "C", "C", "C", "C", "C", "C", "C", "C", "C", "C", "C", "C", "C", "C", "C", "C", "C", "C", "C", "C", "C", "C", "C", "C", "C", "C", "C", "C", "C", "C", "C", "C", "C", "C", "C", "C", "C", "C", "C", "C", "C", "C", "C", "C", "C", "C", "C", "C", "C", "C", "C", "C", "C", "C", "C", "C", "C", "C", "C", "C", "C", "C", "C", "C", "C", "C", "C", "C", "C", "C", "C", "C", "C", "C", "C", "C", "C", "C", "C", "C", "C", "C", "C", "C", "C", "C", "C", "C", "C", "C", "C", "C", "C", "C", "C", "C", "C", "C", "C", "C", "C", "C", "C", "C", "C", "C", "C", "C", "C", "C", "C", "C", "C", "C", "H", "H", "H", "H", "H", "H", "H", "H", "H", "Sn", "Sn", "Sn", "Ti", "Ti", "Ti", "Ti", "Ti", "Ti", "Sn", "Sn", "Sn", "Ti", "Ti", "Ti", "Ti", "Ti", "Sn", "Sn", "Ti", "Sn", "Ti", "Ti", "Ti", "Ti", "Sn", "Sn", "Ti", "Sn", "Ti", "Ti", "Ti"], "cartesian_positions_angstrom": [[3.917, 3.918, -17.767], [0.156, 0.366, -18.224], [-1.42, 5.441, -17.894], [5.336, 1.531, -17.955], [1.519, 2.738, -17.6], [1.361, 5.4, -17.823], [3.172, 0.992, -16.248], [-0.834, 3.232, -16.247], [-2.88, 5.367, -15.478], [6.032, 0.216, -15.531], [2.186, 3.851, -15.127], [0.796, 1.458, -14.781], [4.6, 2.716, -14.636], [-0.011, 5.381, -14.698], [2.519, 4.363, -11.618], [3.779, 2.191, -11.62], [-1.264, 6.54, -11.617], [-1.257, 2.174, -11.614], [-2.518, 4.366, -11.618], [3.779, 6.547, -11.617], [0.001, 4.364, -11.617], [1.262, 6.546, -11.618], [1.253, 2.174, -11.615], [2.518, 4.36, -10.514], [0.003, 4.36, -10.513], [3.775, 2.183, -10.517], [-1.259, 2.179, -10.511], [0.0, -0.0, -10.515], [2.517, 0.002, -10.514], [-2.515, 4.363, -10.516], [1.26, 6.54, -10.515], [1.26, 2.181, -10.511], [2.519, 2.908, -10.025], [0.0, 2.907, -10.025], [1.26, 5.086, -10.024], [5.034, 2.908, -10.03], [-1.256, 5.088, -10.031], [6.295, 0.725, -10.026], [1.257, 0.727, -10.028], [3.778, 5.087, -10.029], [3.778, 0.729, -10.03], [2.521, 2.906, -8.476], [-1.259, 5.09, -8.481], [5.037, 2.906, -8.481], [3.775, 5.088, -8.48], [1.262, 5.087, -8.476], [0.001, 2.909, -8.476], [6.297, 0.73, -8.476], [3.778, 0.725, -8.482], [1.263, 0.728, -8.478], [2.52, 5.818, -7.964], [2.521, 1.452, -7.965], [0.001, 5.812, -7.966], [1.26, 3.633, -7.963], [-2.519, 5.815, -7.967], [-1.258, 3.636, -7.967], [3.779, 3.635, -7.968], [0.004, 1.455, -7.966], [5.035, 1.453, -7.968], [2.518, 5.816, -6.423], [2.519, 1.452, -6.425], [0.001, 5.815, -6.424], [1.261, 3.632, -6.421], [-2.522, 5.815, -6.425], [3.776, 3.636, -6.427], [0.0, 1.454, -6.422], [-1.262, 3.632, -6.425], [5.034, 1.453, -6.428], [1.261, 2.178, -5.909], [3.776, 2.182, -5.913], [6.292, 2.179, -5.912], [2.519, 4.363, -5.911], [3.775, 6.542, -5.91], [5.035, 4.362, -5.911], [1.259, 6.542, -5.911], [-1.261, 6.54, -5.912], [-0.002, 4.359, -5.91], [3.778, 2.181, -4.37], [1.26, 2.18, -4.366], [0.001, -0.001, -4.368], [-1.258, 2.182, -4.369], [2.519, 4.361, -4.368], [-2.516, 4.361, -4.369], [1.261, 6.541, -4.369], [2.522, -0.001, -4.368], [0.001, 4.364, -4.366], [5.038, 2.907, -3.853], [3.779, 5.088, -3.854], [6.297, 0.728, -3.855], [0.001, 2.908, -3.856], [-1.258, 5.088, -3.852], [1.261, 0.725, -3.856], [2.518, 2.907, -3.852], [1.26, 5.089, -3.852], [3.779, 0.727, -3.851], [5.036, 2.907, -2.313], [3.777, 5.088, -2.313], [6.294, 0.727, -2.313], [0.0, 2.907, -2.313], [-1.259, 5.088, -2.313], [1.259, 0.727, -2.313], [2.518, 2.907, -2.313], [1.259, 5.088, -2.313], [3.777, 0.727, -2.313], [-1.259, 3.634, -1.799], [-2.518, 5.814, -1.799], [0.0, 1.454, -1.799], [1.259, 3.634, -1.799], [0.0, 5.814, -1.799], [2.518, 1.454, -1.799], [3.777, 3.634, -1.799], [2.518, 5.814, -1.799], [5.036, 1.454, -1.799], [-1.259, 3.634, -0.257], [-2.518, 5.814, -0.257], [0.0, 1.454, -0.257], [1.259, 3.634, -0.257], [0.0, 5.814, -0.257], [2.518, 1.454, -0.257], [3.777, 3.634, -0.257], [2.518, 5.814, -0.257], [5.036, 1.454, -0.257], [0.0, 4.361, 0.257], [-1.259, 6.541, 0.257], [1.259, 2.18, 0.257], [2.518, 4.361, 0.257], [1.259, 6.541, 0.257], [3.777, 2.18, 0.257], [5.036, 4.361, 0.257], [0.0, 0.0, 0.257], [-1.259, 2.18, 0.257], [0.0, 4.361, 1.799], [-1.259, 6.541, 1.799], [1.259, 2.18, 1.799], [2.518, 4.361, 1.799], [1.259, 6.541, 1.799], [3.777, 2.18, 1.799], [5.036, 4.361, 1.799], [0.0, 0.0, 1.799], [-1.259, 2.18, 1.799], [1.259, 5.088, 2.313], [3.777, 0.727, 2.313], [2.518, 2.907, 2.313], [3.777, 5.088, 2.313], [6.294, 0.727, 2.313], [5.036, 2.907, 2.313], [-1.259, 5.088, 2.313], [1.259, 0.727, 2.313], [0.0, 2.907, 2.313], [1.258, 5.09, 3.854], [3.781, 0.726, 3.859], [2.519, 2.905, 3.854], [3.778, 5.086, 3.852], [6.294, 0.726, 3.856], [5.035, 2.908, 3.852], [-1.257, 5.084, 3.852], [1.257, 0.729, 3.854], [0.002, 2.907, 3.851], [-0.001, 1.454, 4.369], [-2.515, 5.815, 4.367], [-0.002, 5.813, 4.369], [2.518, 1.452, 4.364], [5.039, 1.456, 4.368], [-1.258, 3.632, 4.369], [1.26, 3.635, 4.366], [2.518, 5.813, 4.369], [3.777, 3.634, 4.37], [-2.518, 5.809, 5.91], [5.034, 1.453, 5.911], [-1.255, 3.632, 5.911], [-0.002, 1.454, 5.914], [-0.002, 5.816, 5.911], [2.517, 1.454, 5.909], [3.773, 3.636, 5.911], [2.522, 5.817, 5.91], [1.26, 3.631, 5.91], [2.515, -0.0, 6.423], [3.777, 2.182, 6.423], [5.037, -0.002, 6.424], [-2.518, 4.356, 6.426], [2.516, 4.366, 6.425], [0.003, 4.362, 6.423], [0.003, -0.002, 6.427], [1.258, 2.179, 6.423], [6.291, 2.178, 6.426], [2.519, -0.0, 7.964], [-2.516, 4.361, 7.966], [3.778, 2.182, 7.965], [5.037, 0.004, 7.97], [0.006, 4.362, 7.964], [2.516, 4.36, 7.966], [3.783, 6.542, 7.969], [1.258, 2.185, 7.963], [-1.261, 2.173, 7.966], [3.775, 0.728, 8.471], [5.038, 2.908, 8.481], [-0.004, 2.908, 8.474], [1.264, 0.733, 8.474], [3.775, 5.085, 8.48], [2.518, 2.908, 8.478], [-1.254, 5.086, 8.476], [6.299, 0.723, 8.483], [1.261, 5.09, 8.478], [0.001, 2.909, 10.024], [3.775, 0.726, 10.021], [1.261, 0.722, 10.024], [2.52, 2.906, 10.027], [-1.26, 5.089, 10.026], [5.038, 2.906, 10.03], [3.778, 5.087, 10.029], [6.295, 0.728, 10.032], [1.26, 5.086, 10.029], [3.778, 3.633, 10.515], [2.517, 1.452, 10.511], [-1.257, 3.636, 10.512], [0.0, 5.815, 10.51], [1.261, 3.632, 10.519], [5.033, 1.45, 10.515], [-2.518, 5.813, 10.52], [0.005, 1.454, 10.51], [2.519, 5.815, 10.513], [2.517, 1.455, 11.614], [3.773, 3.629, 11.618], [-1.252, 3.638, 11.615], [0.007, 5.821, 11.613], [5.032, 1.441, 11.618], [1.262, 3.643, 11.622], [-2.517, 5.819, 11.623], [0.01, 1.453, 11.613], [2.517, 5.816, 11.616], [3.459, 1.433, 14.563], [4.253, 5.217, 14.806], [-0.211, 2.618, 14.828], [-0.494, 5.304, 15.256], [5.849, 0.271, 15.165], [1.98, 3.983, 15.721], [1.439, 0.867, 16.274], [4.938, 2.983, 16.25], [4.207, 0.118, 17.532], [-1.761, 5.132, 17.812], [6.63, 1.281, 17.662], [2.84, 2.508, 18.002], [3.016, 5.175, 18.085], [0.456, 3.679, 18.206], [5.231, 2.898, 19.313], [1.168, 0.726, 19.295], [-0.406, 5.032, 20.675], [3.582, 1.096, 20.539], [-0.176, 2.429, 20.906], [5.986, 0.021, 20.507], [4.351, 5.021, 20.748], [2.211, 3.504, 20.921], [1.453, 0.603, 22.151], [4.972, 2.762, 22.155], [4.226, -0.134, 23.295], [-1.695, 4.897, 23.594], [6.611, 0.977, 23.395], [0.442, 3.389, 24.04], [2.828, 2.283, 23.715], [3.068, 4.9, 23.52], [5.213, 2.61, 24.999], [1.162, 0.522, 24.999]]}}], "notes_on_the_results": {"notes": ["at hole barriers under 0.59 eV the Fermi level is inside r²SCAN's own valence band, whose holes may hold the barrier up", "the search could add or remove atoms at the chemical potentials given, as if from a reservoir, and the interface energy includes what that gained; had the two crystals been their only source, with pure elements left over, the same cells would give 0.09 J/m², or less if those elements reacted in turn"]}, "run_times": ["structure search with the learned potential PET-MAD (262 atoms): 1,747 s on 16 vCPUs (AMD EPYC).", "r²SCAN relaxation in our DFT code (262 atoms): 407 s on 16 vCPUs (Intel Xeon).", "r²SCAN single point in our DFT code (262 atoms): 957 s on 16 vCPUs (Intel Xeon)."]}